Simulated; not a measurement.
{"formula": "Sc2Ni2Ag", "space_group": "P4/mbm", "property": "orbital make-up of the electronic states", "method": {"name": "r²SCAN, with Löwdin's projections of the states", "program": "our DFT code", "known_error": "In our tests on 61 crystals, our DFT code and VASP agreed within 0.05 eV on a centre and 1 point on a share nine times in ten, but another choice of orbitals often changes a share by 10 to 60% of itself, and typically moves a centre by 0.1 eV, or by 0.3 for an early metal's d and 0.7 for a metal's p."}, "notes": ["Our DFT code projects the states on free atoms' orbitals, made orthogonal by Löwdin's method, and our own script averages over energy, so counts and shares are approximate.", "A shell's centre is the mean energy of the middle 80% of its filled states, over all its element's atoms, and its marks are the means around their 10% and 90% points. Its count includes its share of the bonds, so a formally empty shell has one too.", "Energies are from the Fermi level, and states are counted down to −12 eV, or −17 for Sc 3d. A shell may have gaps between its marks, so its centre is a mean and needn't be a level. Weight in a distant band can pull a mark far out, and the centre too.", "Densities of states are of both spins, and are converged to about 5%, except beside narrow peaks and in dips. Those at the Fermi level are averaged over about 0.1 eV, so beside a steep edge they take in its tail.", "The rest of the states lies in shells that aren't named, such as most elements' outer s, or in no orbital, as between the atoms. Most metals' empty p shells aren't projected on, so their neighbours' counts and shares take in part of that weight.", "The d shell of Sc is wide enough to take in part of the neighbours' states, so its weight in the filled states and at the Fermi level can be too high."], "values": {"filled_shells": {"Sc 3d": {"electrons_per_atom": 1.9, "centre_eV": -2.17, "lower_mark_eV": -4.5, "upper_mark_eV": -0.4}, "Ni 3d": {"electrons_per_atom": 8.9, "centre_eV": -1.99, "lower_mark_eV": -2.9, "upper_mark_eV": -1.1}, "Ag 4d": {"electrons_per_atom": 9.8, "centre_eV": -5.23, "lower_mark_eV": -5.6, "upper_mark_eV": -4.1}}, "states_at_the_fermi_level_per_eV_per_atom": 0.74, "mean_states_per_eV_per_atom_in_ranges_from_the_fermi_level": {"−1.5 to 0 eV": 0.81, "−0.3 to 0 eV": 0.52, "0 to 0.3 eV": 0.88, "0 to 1.5 eV": 0.74}, "shares_at_the_fermi_level_percent": {"Sc 3d": 50, "Ni 3d": 20, "Ag 4d": 1, "the rest": 29}, "states_at_the_fermi_level_per_eV_per_atom_of_its_element": {"Sc 3d": 0.92, "Ni 3d": 0.37, "Ag 4d": 0.047}}, "structure": {"cell": {"a": 7.027, "c": 3.284}, "sites": [["Sc", "4g", 0.1706, 0.6706, 0], ["Ni", "4h", 0.3755, 0.8755, 0.5], ["Ag", "2b", 0, 0, 0.5]], "relaxed_in": "r²SCAN", "starting_structure": "a calculated one from the Alexandria database"}, "ground_state": {"method": "r²SCAN", "program": "our DFT code", "energy_above_hull_meV_per_atom": 38, "magnetic_order": "none"}, "notes_on_the_results": {"notes": ["Within 1.5 eV of the Fermi level the density of states, per eV and atom and averaged over about 0.1 eV, is highest (2.34) at the lower end of that range. Within 1.5 eV of the Fermi level it is lowest (0.48) at −0.35 eV."]}, "run_times": {"this_property": ["Our DFT code, r²SCAN single point with density of states (10 atoms, 275 k-points, 2,000-point k-mesh for the density of states): 18 s on 16 vCPUs (AMD EPYC)."]}}